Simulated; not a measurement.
{"formula": "BaP3", "space_group": "C2/m", "property": "Bader charges", "method": {"name": "r²SCAN+rVV10, with Bader's analysis of the density", "program": "our DFT code", "known_error": "In our tests on over 100 crystals, our DFT code's and VASP's mean charges of an element differed by 0.01 e in the median, and by about 0.3 e at most, in perchlorates, where our DFT code's match a calculation with all the electrons."}, "notes": ["Sites are numbered by element in the order of the structure's list, and are given only where an element's atoms differ by 0.05 e or more.", "A Bader charge is not an oxidation state: in a salt it's usually smaller, and in an alloy it also counts how the atoms share the space.", "Our own script averages the atoms' charges, and gives any maximum of the density on a bond between two like atoms of a non-metal or metalloid to those atoms."], "caution": "The crystal's structure or ground state is in some doubt; see the notes after the results.", "values": {"mean_charges_e": {"Ba": 1.39, "P": -0.46}, "charges_of_unlike_sites_e": {"P1": -0.2, "P2": -0.6}, "mean_basin_volumes_Å3": {"Ba": 26.7, "P": 23.9}}, "structure": {"cell": {"a": 11.673, "b": 7.665, "c": 4.765, "beta": 112.65}, "sites": [["Ba", "4i", 0.173, 0, 0.314], ["P", "4i", 0.408, 0, 0.0197], ["P", "8j", 0.0839, 0.2668, 0.7095]], "relaxed_in": "r²SCAN+rVV10", "starting_structure": "a calculated one from the Materials Project"}, "ground_state": {"method": "r²SCAN+rVV10", "program": "our DFT code", "energy_above_hull_meV_per_atom": 0, "magnetic_order": "none"}, "notes_on_the_results": {"notes": ["The remaining notes are on the crystal's structure and ground state.", "At its size, the gap in r²SCAN+rVV10 is typically 20 to 40% too narrow, by our tests, and can be under half the real one."]}, "run_times": {"this_property": ["Our DFT code, r²SCAN+rVV10 single point with Bader charges (8 atoms, 192 k-points): 11 s on 4 vCPUs (AMD EPYC)."]}}